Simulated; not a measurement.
{"formula": "CaMn2Si2C", "space_group": "P4/mmm", "property": "electric field gradients and quadrupole couplings", "method": {"name": "r²SCAN", "program": "dft", "known_error": "In our tests on 74 crystals, none a known magnet or with a U, 83 quadrupole couplings lay typically 10% from the measured ones, but small ones can be far off, and in four salts with nearly degenerate d orbitals Fe's Mössbauer splittings were mostly 1.6 to 3 times too large."}, "notes": ["The gradients are for atoms at rest. Vzz is the tensor's principal value of largest size. A coupling is the size of eQVzz/h, for the isotope's tabulated quadrupole moment Q (Stone, IAEA, INDC(NDS)-0833, 2021).", "The gradients are those of the magnetic state, whose order, uneven filling of the orbitals or slight distortion can give a site a gradient or an asymmetry that the structure's symmetry forbids. Where it makes a site's atoms differ, the largest is given. An NQR line leaves out the hyperfine field of that order, which would split it.", "The remaining notes are on the crystal's structure and ground state.", "r²SCAN can give a metal moments that are too large, or that the real one lacks, and can choose the wrong order."], "caution": "Some of these results are doubtful; see the notes after them.", "structure": {"cell": {"a": 3.993, "c": 5.393}, "sites": [["Ca", "1a", 0, 0, 0], ["Mn", "2e", 0, 0.5, 0.5], ["Si", "2h", 0.5, 0.5, 0.224], ["C", "1b", 0, 0, 0.5]], "relaxed_in": "r²SCAN", "starting_structure": "a calculated one, made by putting other elements into a structure from the Materials Project or the Crystallography Open Database and relaxing it with the learned potential PET-OMat"}, "values": {"sites": {"Ca": {"Vzz_1e21_V_per_m2": -1.37, "asymmetry": 0.0, "isotope": "43Ca", "quadrupole_coupling_size_MHz": 1.36, "highest_NQR_line_MHz": 0.29}, "Mn": {"Vzz_1e21_V_per_m2": 5.8, "asymmetry": 0.99, "isotope": "55Mn", "quadrupole_coupling_size_MHz": 46.3, "highest_NQR_line_MHz": 12.3}, "Si": {"Vzz_1e21_V_per_m2": 1.62, "asymmetry": 0.0}, "C": {"Vzz_1e21_V_per_m2": 2.81, "asymmetry": 0.0}}}, "ground_state": {"method": "r²SCAN", "program": "dft", "energy_above_hull_meV_per_atom": 139, "magnetic_order": "antiferromagnetic"}, "notes_on_the_results": {"notes": ["By Löwdin's projections, Mn's d orbitals hold 5.73 electrons, and dxy + dx²−y² − (dxz + dyz)/2 − dz² is +0.04, with z along the axis of Vzz. These counts move charge from anions to cations, so they compare only between sites with like neighbours, and to about 0.03 electron. A positive imbalance makes Vzz more positive, but uneven p orbitals, which aren't counted, often outweigh it.", "At Ca, Si and C, a coarser mesh of k-points may change the gradient by up to a quarter, or by 0.04 × 10²¹ V/m² where it is small.", "Where the asymmetry is near 1, Vzz's sign and axis say little."]}, "run_times": {"this_property": ["r²SCAN single point with electric field gradients, 2 runs (12 atoms, spin-polarised): 13 s (486 k-points) and 19 s (1,024 k-points) on 16 vCPUs (AMD EPYC).", "r²SCAN single point (12 atoms, 486 k-points, spin-polarised): 13 s on 16 vCPUs (AMD EPYC).", "Together these used 12 vCPU-minutes."]}}